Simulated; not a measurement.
{"formula": "KCu2AsS3", "space_group": "P-1", "property": "effective masses", "method": {"name": "r²SCAN without spin–orbit coupling or phonons, as the bare bands' conductivity masses, averaged over each edge's carriers at 300 K", "program": "The DFT code and BoltzTraP2 26.3.1", "known_error": "In our tests against HSE06 with spin–orbit coupling, r²SCAN's mean masses were 8% off for the electrons of 12 semiconductors and 13% off for the holes of nine, which were mostly too light."}, "notes": ["A carrier's mass is the harmonic mean over directions.", "The distance to the next band is the least at one k-point, among the states within 0.1 eV of the edge.", "Coordinates of k are in the reciprocal axes of the conventional cell.", "The remaining notes are on the crystal's structure and ground state.", "r²SCAN puts Cu's and Ag's filled d levels too high, so such a compound's gap is typically 0.6 to 1.1 eV too narrow, and can close."], "values": {"electron_mass_mₑ": 1.7, "electron_masses_by_direction_mₑ": {"at 12° from the normal to the ab plane": 0.89, "at 15° from the normal to the ac plane": 2.5, "at 16° from a": 3.6}, "electron_density_of_states_mass_mₑ": 3.8, "effective_density_of_conduction_states_at_300_K_per_cm3": 1.8e+20, "conduction_bottom_at": "near k = (0.14, 0.35, −0.04)", "distance_to_the_next_conduction_band_eV": 0.01, "hole_mass_mₑ": 1.3, "hole_masses_by_direction_mₑ": {"at 24° from the normal to the bc plane": 0.65, "at 7° from [10−1]": 1.7, "along b": 7.5}, "hole_density_of_states_mass_mₑ": 1.7, "effective_density_of_valence_states_at_300_K_per_cm3": 5.3e+19, "valence_top_at": "Γ", "distance_to_the_next_valence_band_eV": 0.09}, "structure": {"cell": {"a": 6.296, "b": 8.884, "c": 10.322, "alpha": 90.68, "beta": 91.28, "gamma": 90.52}, "sites": [["K", "2i", 0.2059, 0.4331, 0.127], ["K", "2i", 0.2897, 0.5638, 0.6297], ["Cu", "2i", -0.0027, 0.0951, 0.3329], ["Cu", "2i", 0.0709, 0.8473, 0.0436], ["Cu", "2i", 0.4359, 0.1393, 0.5382], ["Cu", "2i", 0.4834, 0.2449, 0.8542], ["As", "2i", 0.0322, 0.8173, 0.348], ["As", "2i", 0.4851, 0.9502, 0.8549], ["S", "2i", 0.1338, 0.3017, 0.8264], ["S", "2i", 0.1359, 0.2703, 0.4738], ["S", "2i", 0.1526, 0.0826, 0.1382], ["S", "2i", 0.3519, 0.7293, 0.9458], ["S", "2i", 0.3534, 0.6978, 0.3355], ["S", "2i", 0.3648, 0.9144, 0.646]], "relaxed_in": "r²SCAN", "starting_structure": "a calculated one from the Materials Project"}, "ground_state": {"method": "r²SCAN", "program": "dft", "energy_above_hull_meV_per_atom": 12, "magnetic_order": "none"}, "run_times": {"this_property": ["r²SCAN single point with band energies, 7 runs (28 atoms, 18 k-points): from 9 s (bands at 1 k-point) to 86 s (bands at 320 k-points) on 16 vCPUs (AMD EPYC), summing to 5.5 min.", "BoltzTraP2, band interpolation and Boltzmann transport (28 atoms, 11 bands, 573 irreducible k-points): 22 s on 4 vCPUs (Intel Xeon).", "Together these used 90 vCPU-minutes."]}}